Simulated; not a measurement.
{"formula": "Cs2GeP4O13", "space_group": "P-1", "property": "refractive index and optical absorption", "method": {"name": "r²SCAN by independent particles, moved to HSE06's gap, without excitons, local fields, phonons or spin–orbit coupling", "program": "dft", "known_error": "In our tests on 54 crystals with direct gaps over 1.2 eV, it missed the refractive index measured below the gap by 3% on average, while Abbe numbers were about a quarter too high, and absorption near the edge was often only half the measured."}, "notes": ["The onsets share the error of HSE06's gap. In our tests on 19 crystals other than halides to which it gave over 6 eV, HSE06 missed the measured gap, mostly an edge of absorption, by 0.65 eV on average, and was usually too narrow.", "The remaining notes are on the crystal's structure and ground state.", "The gap in r²SCAN is typically 20 to 30% too narrow, by our tests."], "structure": {"cell": {"a": 4.984, "b": 7.875, "c": 16.021, "alpha": 84.84, "beta": 84.57, "gamma": 80.96}, "sites": [["Cs", "2i", 0.1699, 0.2461, 0.4877], ["Cs", "2i", 0.2268, 0.2026, 0.9699], ["Ge", "2i", 0.0528, 0.431, 0.2415], ["P", "2i", 0.1644, 0.9136, 0.6955], ["P", "2i", 0.1854, 0.811, 0.2142], ["P", "2i", 0.3866, 0.7246, 0.847], ["P", "2i", 0.4884, 0.5823, 0.3349], ["O", "2i", 0.0118, 0.1037, 0.7111], ["O", "2i", 0.0524, 0.2051, 0.29], ["O", "2i", 0.0568, 0.6574, 0.1936], ["O", "2i", 0.2034, 0.4841, 0.6714], ["O", "2i", 0.2248, 0.5831, 0.8271], ["O", "2i", 0.2383, 0.9324, 0.1419], ["O", "2i", 0.2941, 0.8029, 0.9272], ["O", "2i", 0.3101, 0.9221, 0.6114], ["O", "2i", 0.3082, 0.3495, 0.1558], ["O", "2i", 0.3326, 0.4426, 0.3099], ["O", "2i", 0.3586, 0.8715, 0.7695], ["O", "2i", 0.3886, 0.6485, 0.4173], ["O", "2i", 0.4525, 0.7368, 0.2599]], "relaxed_in": "r²SCAN", "starting_structure": "a calculated one from the Materials Project"}, "values": {"refractive_index_at_long_wavelengths": 1.59, "electronic_permittivity": 2.52, "refractive_index_at_589_nm": 1.6, "refractive_index_at_589_nm_by_polarisation": {"at 46° from b": 1.59, "at 37° from a": 1.59, "at 23° from c": 1.61}, "birefringence_at_long_wavelengths": 0.022, "birefringence_at_589_nm": 0.023, "abbe_number": 76, "onset_of_direct_absorption_at_1_per_μm_eV": 6.84, "onset_above_band_gap_eV": 0.31, "onset_of_direct_absorption_at_10_per_μm_eV": 7.55, "direct_absorption_at_589_nm_per_μm": 0, "efficiency_of_an_ideal_solar_cell_0.5_μm_thick_by_direct_absorption_percent": 0.0}, "ground_state": {"method": "r²SCAN", "program": "dft", "energy_above_hull_meV_per_atom": 0, "magnetic_order": "none"}, "notes_on_the_results": {"notes": ["Every transition is moved up by 1.18 eV, which makes the least direct gap 6.55 eV, as in HSE06. The band gap in HSE06 is 6.53 eV, and without phonons nothing is absorbed between the two.", "The transition across r²SCAN's least direct gap, at Γ, is weak: its Kane energy 2|p|²/m is 0.01 eV, as a mean over polarisations. That is summed over the 2 transitions within about 0.03 eV of the lowest. The first transition at that point whose mean Kane energy is 1 eV or more lies 1.42 eV higher.", "Some polarisation reaches 1 per μm at 6.79 eV, and at 7.40 eV all of them do, a spread of 0.61 eV. The first polarisation lies at 40° from a and the last at 44° from c, 71° apart.", "Up to 14 eV, the mean ε₂, smoothed by 0.1 eV, has peaks of 0.51 at 7.6 eV and 2.6 at 12.4 eV."]}, "run_times": {"this_property": ["HSE06 single point with band energies (40 atoms, 12 k-points, bands at 6 k-points): 27 s on 32 vCPUs (AMD EPYC).", "r²SCAN single point with independent-particle optics (40 atoms, 30 k-points, 258 bands, k·p interpolation between the k-points): 60 s on 16 vCPUs (AMD EPYC).", "r²SCAN single point with independent-particle optics (40 atoms, 30 k-points, 1 k-point for the optics, 79 empty bands): 30 s on 16 vCPUs (AMD EPYC).", "Together these used 38 vCPU-minutes."]}}